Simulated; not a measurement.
{"material": "amorphous SiO₂/largely crystalline HfO₂ with an oxide layer of 75% Yb and 25% Mg", "family": "dipole layers between amorphous silica and largely crystalline hafnia", "design": {"dopant": "Mg", "codopant": "Yb", "share": 75}, "added_cations_1e14_per_cm2": {"Mg": 1.81, "Yb": 5.44}, "method": "Learned potentials made this structure. NEP89 quenched the two films, and PET-MAD relaxed them, and then, with every mass set to 25 u, melted the middle of the stack at 5000 K, held it at 3200 K for 4.5 ps, cooled it to 1400 K in 9 ps and then to 100 K, and relaxed it. r²SCAN in VASP at 420 eV (PAW, Γ point, dipole correction) then relaxed it for up to 12 steps, towards 0.12 eV/Å. Atoms tagged 0 stayed where the potentials put them, and those tagged 2 moved as one body. A threshold shift is the vacuum step of a blank, which is the same stack with a layer of HfO₂, less this stack's. The learned potential is poor for open 4f shells, so it melted Lu in place of Yb, and only the DFT relaxation tells the two apart. There Yb is trivalent, with its 4f electrons held in the core, so their levels are left out of the gap. Our DFT code has no PAW file of Eu, Gd or Yb with 4f in the core, so VASP calculated these cells. The undoped ones are our DFT code's.", "check_against_measurements": "This method missed its check: for six elements, differences between mean shifts were 0.32 V off, where 0.25 was allowed and predicting no change gives 0.44. That supports a large change's direction, and not its size. The other quantities are unchecked. No measured shift was compared for Yb.", "limits": "There is no silicon channel, gate metal or fixed charge, and the layer was put at the interface by hand. The potentials have no explicit long-range electrostatics. PET-MAD's energies favour large dipoles more than r²SCAN's do, so it probably exaggerates differences between layers. The slab's free faces can set its gap. The melt's height is fixed by an assumed volume for each oxide, which the added thickness mostly repeats.", "note": "This is one small glass. Its step scatters from glass to glass by 0.6 to 1.2 V, depending on the layer, so only the mean of many is a prediction. A state's shares are of its weight inside VASP's PAW spheres, and another division would give other shares.", "zero_of_the_shifts": "The blank only adds HfO₂ to HfO₂, which should shift nothing, yet its vacuum step lies 0.26 ± 0.05 V from that of the stack with no layer, for an unknown cause. So the zero of these shifts is unsure by about that much, and those from the blank were mostly more negative than the measured ones.", "threshold_shift_of_all_cells_V": {"mean": -0.277, "standard_error": 0.067, "cells": 126, "mean_from_the_stack_with_no_layer": -0.003}, "r2SCAN": {"vacuum_step_hafnia_less_silica_eV": -0.451, "slab_gap_eV": 4.303, "highest_filled_state_shares": {"Si": 0.0, "O": 0.91, "Hf": 0.06, "Yb": 0.03, "Mg": 0.0}, "lowest_empty_state_shares": {"Si": 0.03, "O": 0.22, "Hf": 0.66, "Yb": 0.09, "Mg": 0.01}, "threshold_shift_V": -1.165, "largest_force_left_eV_per_angstrom": 0.075, "dopants": {"Mg": {"effective_coordination_number": 3.94, "oxygen_bond_angstrom": 1.983, "share_of_its_oxygens_on_Si": 0.38, "share_of_its_oxygens_on_Hf": 0.62}, "Yb": {"effective_coordination_number": 5.23, "oxygen_bond_angstrom": 2.195, "share_of_its_oxygens_on_Si": 0.34, "share_of_its_oxygens_on_Hf": 0.79}}, "Si_O_Si_bridges": 42, "oxygens_on_one_Si": 12, "O_O_bonds": 0}, "structure_from_the_learned_potentials": {"cell_angstrom": [10.5, 10.5, 29.0], "elements": "Si O Si O O O O O O Si O O O O Si Si O Si O Si O O O O Si O Si Si O O Si O O Si Si Si O O O Si O Si O O O Si Si Si Si O O O O O O O O O O O Si Si O O Si O O Si O O O O Hf O O O O O O O O O O O Hf Hf Hf O Hf O O O O O Hf Hf O O Hf O Hf O O O Hf O O O O Hf Hf O O Hf O O O O Hf Hf O O Hf Hf O O Hf O O Hf O O O Hf Hf O O O Hf O Hf O Hf O O O Yb Yb O Yb Yb Yb O O Mg O O O O O Yb O Mg", "tags": "1110101011001010111000011000011000001001101011011110011011100010000111001111212221121112122211122121222212112221222121112112111221111221122122221111111111111111111", "positions_angstrom": [[4.666, 8.124, 14.294], [10.364, 0.84, 10.408], [3.203, 8.948, 11.89], [9.895, 1.526, 6.396], [10.486, 3.713, 11.713], [2.95, 8.216, 5.673], [2.273, 7.575, 11.731], [3.954, 6.67, 9.098], [3.934, 4.254, 15.168], [1.474, 3.107, 11.989], [7.539, 0.433, 5.627], [5.524, 9.154, 5.598], [2.403, 10.013, 12.767], [8.316, 4.594, 8.039], [9.031, 0.51, 11.291], [4.426, 3.384, 8.921], [2.72, 4.345, 12.184], [7.271, 4.518, 9.237], [1.937, 2.363, 10.632], [0.412, 2.685, 6.938], [1.203, 8.597, 7.585], [1.874, 0.763, 8.563], [1.94, 2.366, 6.522], [7.141, 5.972, 9.891], [6.289, 6.695, 11.048], [10.326, 4.081, 6.374], [7.068, 9.426, 6.069], [8.041, 10.284, 8.668], [0.317, 2.795, 8.567], [7.291, 7.104, 12.221], [4.4, 4.173, 11.817], [9.375, 7.399, 7.619], [2.1, 6.208, 7.168], [9.219, 7.242, 6.001], [4.06, 9.236, 6.328], [2.875, 1.327, 7.373], [8.906, 7.997, 14.273], [3.12, 4.274, 8.593], [8.546, 5.795, 5.676], [8.814, 3.474, 11.801], [3.46, 7.052, 14.619], [1.636, 7.568, 6.395], [4.538, 8.538, 12.73], [5.764, 4.244, 8.568], [7.972, 3.589, 10.373], [5.336, 3.66, 14.616], [8.265, 1.59, 6.504], [4.398, 8.228, 9.341], [0.955, 7.061, 10.832], [4.522, 3.198, 10.542], [7.888, 10.37, 10.266], [0.289, 7.352, 5.468], [3.415, 0.221, 6.329], [0.09, 6.602, 12.094], [5.728, 8.008, 10.234], [9.588, 9.929, 8.332], [8.233, 4.443, 12.901], [4.458, 9.376, 15.334], [9.281, 9.841, 12.365], [7.849, 1.303, 8.083], [10.303, 8.498, 8.382], [2.657, 5.803, 8.642], [1.493, 5.977, 9.767], [7.112, 9.356, 7.701], [8.732, 4.411, 6.495], [4.313, 8.902, 7.879], [8.168, 8.371, 5.467], [0.951, 1.666, 9.554], [5.158, 3.41, 13.031], [0.059, 8.131, 9.974], [4.19, 2.051, 8.019], [7.878, 3.098, 6.002], [4.749, 6.113, 16.249], [5.952, 7.328, 14.825], [0.36, 1.495, 19.472], [0.944, 2.82, 16.337], [0.48, 4.193, 23.532], [4.198, 2.74, 18.534], [3.981, 4.193, 23.532], [0.481, 9.442, 23.533], [9.233, 1.784, 21.523], [7.73, 7.724, 18.765], [1.879, 3.902, 18.701], [7.481, 9.441, 23.532], [8.645, 9.94, 14.445], [0.056, 4.637, 16.598], [5.898, 6.709, 19.197], [3.982, 9.442, 23.532], [2.291, 6.035, 18.925], [5.732, 9.759, 21.713], [5.73, 1.786, 21.523], [9.232, 9.758, 21.712], [1.901, 9.574, 16.02], [4.889, 7.728, 17.629], [1.927, 0.576, 14.399], [2.23, 8.291, 23.103], [3.978, 7.001, 23.47], [7.507, 10.054, 16.148], [9.232, 3.042, 23.105], [9.232, 4.255, 18.455], [3.982, 5.626, 22.002], [7.484, 4.192, 23.533], [7.484, 7.0, 23.473], [3.983, 1.752, 23.479], [9.206, 6.248, 19.233], [2.231, 4.511, 21.714], [4.066, 5.902, 19.83], [1.574, 2.227, 13.3], [9.232, 4.506, 21.71], [5.732, 3.041, 23.106], [9.232, 8.291, 23.104], [7.535, 0.577, 19.836], [0.482, 7.0, 23.476], [3.983, 0.38, 22.007], [2.226, 7.037, 21.519], [10.398, 0.391, 14.93], [0.482, 1.751, 23.478], [6.958, 2.941, 18.979], [5.785, 0.447, 15.475], [3.442, 9.515, 17.354], [2.233, 1.789, 21.524], [0.518, 5.873, 19.98], [8.895, 2.36, 19.415], [2.232, 3.043, 23.107], [8.831, 1.622, 17.602], [3.882, 0.592, 19.978], [2.355, 2.071, 19.459], [5.733, 4.509, 21.714], [5.732, 7.035, 21.521], [5.57, 1.492, 19.277], [7.429, 5.56, 19.949], [2.409, 0.817, 17.859], [3.023, 5.538, 17.11], [7.483, 0.376, 22.005], [0.481, 5.628, 22.003], [6.013, 5.384, 17.661], [0.792, 5.539, 15.028], [7.482, 1.75, 23.475], [0.483, 0.379, 22.006], [9.968, 9.428, 17.699], [7.484, 5.626, 22.003], [9.235, 7.034, 21.521], [5.732, 8.292, 23.102], [2.233, 9.763, 21.715], [2.337, 8.072, 18.245], [6.259, 4.893, 15.117], [7.849, 6.049, 14.22], [0.29, 0.8, 17.159], [3.547, 1.351, 15.306], [3.024, 3.097, 16.725], [7.319, 3.79, 17.037], [8.002, 9.746, 18.154], [8.761, 4.792, 15.849], [5.365, 0.22, 17.631], [9.076, 7.904, 12.256], [8.642, 1.859, 12.085], [6.835, 0.152, 13.854], [5.066, 5.652, 11.597], [6.028, 2.499, 15.547], [3.512, 9.216, 10.319], [1.929, 6.038, 13.518], [0.041, 6.45, 17.604], [0.743, 8.184, 17.02]]}, "structure_after_r2SCAN": {"cell_angstrom": [10.5, 10.5, 29.0], "elements": "Si O Si O O O O O O Si O O O O Si Si O Si O Si O O O O Si O Si Si O O Si O O Si Si Si O O O Si O Si O O O Si Si Si Si O O O O O O O O O O O Si Si O O Si O O Si O O O O Hf O O O O O O O O O O O Hf Hf Hf O Hf O O O O O Hf Hf O O Hf O Hf O O O Hf O O O O Hf Hf O O Hf O O O O Hf Hf O O Hf Hf O O Hf O O Hf O O O Hf Hf O O O Hf O Hf O Hf O O O Yb Yb O Yb Yb Yb O O Mg O O O O O Yb O Mg", "tags": "1110101011001010111000011000011000001001101011011110011011100010000111001111212221121112122211122121222212112221222121112112111221111221122122221111111111111111111", "positions_angstrom": [[4.44, 8.079, 14.27], [10.313, 0.823, 10.41], [3.048, 8.906, 11.871], [9.895, 1.526, 6.396], [10.41, 3.715, 11.707], [2.95, 8.216, 5.673], [2.156, 7.513, 11.744], [3.954, 6.67, 9.098], [3.59, 4.2, 15.063], [1.38, 3.066, 11.985], [7.539, 0.433, 5.627], [5.524, 9.154, 5.598], [2.208, 9.967, 12.719], [8.316, 4.594, 8.039], [8.973, 0.496, 11.298], [4.426, 3.384, 8.921], [2.608, 4.305, 12.149], [7.261, 4.53, 9.236], [1.883, 2.324, 10.646], [0.412, 2.685, 6.938], [1.203, 8.597, 7.585], [1.874, 0.763, 8.563], [1.94, 2.366, 6.522], [7.091, 5.987, 9.883], [6.194, 6.676, 11.035], [10.326, 4.081, 6.374], [7.068, 9.426, 6.069], [8.041, 10.284, 8.668], [0.317, 2.795, 8.567], [7.163, 7.06, 12.24], [4.284, 4.152, 11.786], [9.375, 7.399, 7.619], [2.1, 6.208, 7.168], [9.219, 7.242, 6.001], [4.06, 9.236, 6.328], [2.875, 1.327, 7.373], [8.675, 7.972, 14.285], [3.12, 4.274, 8.593], [8.546, 5.795, 5.676], [8.741, 3.472, 11.818], [3.217, 7.014, 14.563], [1.636, 7.568, 6.395], [4.384, 8.512, 12.71], [5.764, 4.244, 8.568], [7.939, 3.594, 10.372], [5.028, 3.616, 14.596], [8.265, 1.59, 6.504], [4.349, 8.236, 9.348], [0.87, 7.014, 10.813], [4.476, 3.168, 10.527], [7.843, 10.374, 10.254], [0.289, 7.352, 5.468], [3.415, 0.221, 6.329], [-0.047, 6.554, 12.043], [5.669, 8.024, 10.254], [9.588, 9.929, 8.332], [8.133, 4.44, 12.906], [4.186, 9.336, 15.277], [9.152, 9.804, 12.368], [7.849, 1.303, 8.083], [10.303, 8.498, 8.382], [2.657, 5.803, 8.642], [1.464, 5.966, 9.741], [7.112, 9.356, 7.701], [8.732, 4.411, 6.495], [4.313, 8.902, 7.879], [8.168, 8.371, 5.467], [0.916, 1.637, 9.552], [4.989, 3.362, 13.009], [0.037, 8.127, 9.958], [4.19, 2.051, 8.019], [7.878, 3.098, 6.002], [4.407, 6.065, 16.218], [5.71, 7.279, 14.822], [-0.047, 1.477, 19.339], [0.583, 2.817, 16.265], [0.076, 4.063, 23.411], [3.806, 2.617, 18.44], [3.577, 4.063, 23.411], [0.077, 9.312, 23.412], [8.829, 1.654, 21.402], [7.351, 7.618, 18.669], [1.519, 3.832, 18.606], [7.077, 9.311, 23.411], [8.365, 9.912, 14.398], [-0.293, 4.619, 16.539], [5.51, 6.594, 19.128], [3.578, 9.312, 23.411], [1.897, 5.98, 18.848], [5.328, 9.629, 21.592], [5.326, 1.656, 21.402], [8.828, 9.628, 21.591], [1.61, 9.438, 15.887], [4.54, 7.636, 17.565], [1.655, 0.471, 14.359], [1.826, 8.161, 22.982], [3.574, 6.871, 23.349], [7.203, 9.994, 16.065], [8.828, 2.912, 22.984], [8.851, 4.192, 18.385], [3.578, 5.496, 21.881], [7.08, 4.062, 23.412], [7.08, 6.87, 23.352], [3.579, 1.622, 23.358], [8.821, 6.161, 19.157], [1.827, 4.381, 21.593], [3.668, 5.812, 19.737], [1.408, 2.173, 13.288], [8.828, 4.376, 21.589], [5.328, 2.911, 22.985], [8.828, 8.161, 22.983], [7.146, 0.477, 19.734], [0.078, 6.87, 23.356], [3.579, 0.25, 21.886], [1.822, 6.907, 21.398], [10.105, 0.365, 14.883], [0.078, 1.621, 23.357], [6.566, 2.855, 18.931], [5.495, 0.392, 15.426], [3.062, 9.477, 17.281], [1.829, 1.659, 21.403], [0.129, 5.764, 19.884], [8.497, 2.3, 19.34], [1.828, 2.913, 22.986], [8.416, 1.626, 17.499], [3.492, 0.477, 19.859], [1.963, 1.983, 19.359], [5.329, 4.379, 21.593], [5.328, 6.905, 21.4], [5.186, 1.397, 19.192], [7.042, 5.466, 19.851], [1.978, 0.725, 17.766], [2.67, 5.471, 17.036], [7.079, 0.246, 21.884], [0.077, 5.498, 21.882], [5.603, 5.262, 17.617], [0.462, 5.544, 14.995], [7.078, 1.62, 23.354], [0.079, 0.249, 21.885], [9.605, 9.421, 17.598], [7.08, 5.496, 21.882], [8.831, 6.904, 21.4], [5.328, 8.162, 22.981], [1.829, 9.633, 21.594], [1.981, 8.018, 18.163], [5.942, 4.85, 15.091], [7.575, 6.017, 14.227], [-0.132, 0.828, 17.068], [3.205, 1.258, 15.308], [2.66, 3.078, 16.658], [6.98, 3.711, 16.997], [7.619, 9.638, 18.071], [8.415, 4.746, 15.819], [5.048, 0.123, 17.559], [8.957, 7.848, 12.304], [8.585, 1.849, 12.088], [6.567, 0.152, 13.804], [4.969, 5.624, 11.558], [5.667, 2.443, 15.548], [3.384, 9.166, 10.3], [1.696, 5.945, 13.525], [-0.316, 6.411, 17.555], [0.377, 8.147, 16.94]]}, "run_times": ["melt and quench of 2 cells with the learned potential PET-MAD, 64 runs (163 atoms): 2,110 to 5,695 s each on 4 vCPUs (AMD EPYC, Intel Xeon).", "r²SCAN relaxation in VASP, 128 runs (163 atoms): 940 to 15,876 s each on 16 vCPUs (AMD EPYC, Intel Xeon).", "HSE06 single point in VASP, 4 runs (163 atoms): 1,570 to 2,206 s each on 16 vCPUs (AMD EPYC)."]}